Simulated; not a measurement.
{"formula": "NaTl2MoF6", "space_group": "Fm-3m", "property": "magnetic ordering temperature, exchange couplings and magnons", "method": {"name": "r²SCAN+U (U = 2.7 eV on Mo) fit to collinear orders' energies, with a classical Monte Carlo", "program": "The DFT code and UppASD 6.0.2", "known_error": "On oxides and fluorides with a U it was mostly too low, and came within a quarter of the measured ordering temperature for 7 of 9 in our first test but only 1 of 11 in a second, where it gave 0.1 to 2 times the measured one, and it was far too high for a ferromagnetic iodide."}, "notes": ["These values belong to the calculated collinear order, which may well not be the real one, and another order would have others.", "The couplings are from the energies of collinear orders, with the relaxed crystal held. 10 runs were made, in cells of up to 40 atoms. The k-meshes have 16 to 36 points.", "The model leaves out anisotropy, which can hold a collinear order against a small gain.", "The Curie–Weiss temperature is much rougher than an ordering temperature, and can have the wrong sign where couplings compete.", "A coupling's neighbours are the number of such pairs that an atom of its first site has, on average.", "With the same couplings, quantum spins S would have mean-field and Curie–Weiss temperatures (S + 1)/S times as large as these classical ones.", "With a U the couplings and magnons may still be too strong. Classical spins order too low, which can hide that in the temperature.", "The values leave out spin–orbit coupling.", "The remaining notes are on the crystal's structure and ground state.", "The gap in r²SCAN+U may be too narrow, but a U on Mo or W can also open a gap in a crystal that is really a metal.", "r²SCAN+U can choose the wrong magnetic order, or give one to a crystal that really has none."], "caution": "Some of these results are doubtful; see the notes after them.", "structure": {"cell": {"a": 8.615}, "sites": [["Na", "4a", 0, 0, 0], ["Tl", "8c", 0.25, 0.25, 0.25], ["Mo", "4b", 0.5, 0.5, 0.5], ["F", "24e", 0.2605, 0, 0]], "relaxed_in": "r²SCAN+U (U = 2.7 eV on Mo)", "starting_structure": "a measured one from the Crystallography Open Database"}, "values": {"curie_temperature_K": null, "mean_field_temperature_K": null, "curie_weiss_temperature_K": -0.65, "model_keeps_the_order": false, "magnon_bandwidth_meV": null, "mean_spins_with_what_they_induce_μB": {"Mo": 3.0}, "chief_couplings": [{"pair": "Mo–Mo", "distance_Å": 6.09, "neighbours": 12, "J_meV": -0.01}, {"pair": "Mo–Mo", "distance_Å": 8.62, "neighbours": 6, "J_meV": 0.0}]}, "ground_state": {"method": "r²SCAN+U", "program": "dft", "energy_above_hull_meV_per_atom": 0, "magnetic_order": "ferromagnetic", "kind_of_order_is_decided_in_this_method": false}, "notes_on_the_results": {"notes": ["They are fitted to E = −Σ J e·e over pairs of unit vectors, so a positive J favours parallel spins. There are 2 couplings, out to 8.6 Å, which take in those of longer bonds. The fit misses the energies by 0.00 meV per spin, where those energies span 0.11 meV per spin. One of the orders lies 0.11 meV per spin below the calculated order.", "All of one atom's couplings add up to: Mo −0.17 meV.", "Cooled in UppASD, the model ends in another collinear order, 0.11 meV per spin below this order. In that state the Mo–Mo pairs at 6.09 Å that are parallel in this order have a mean cosine of −0.33, and the Mo–Mo pairs at 8.62 Å that are parallel in this order have a mean cosine of +0.33.", "In a classical Monte Carlo (UppASD) the cooled state orders at 0.07 K, against 0.21 K in mean field. Since that state isn't the collinear order that was calculated, neither of its temperatures is given as a value.", "The remaining notes are on the crystal's structure and ground state.", "The magnetic order is undecided, since the lowest states are too close to rank with confidence."]}, "run_times": {"this_property": ["r²SCAN+U single point, 6 runs (spin-polarised): from 16 s (20 atoms, 32 k-points) to 42 s (40 atoms, 16 k-points) on 4 vCPUs (AMD EPYC), summing to 2.5 min.", "r²SCAN+U single point, 4 runs (40 atoms, 16 k-points, spin-polarised): 12 to 15 s each on 16 vCPUs (AMD EPYC), summing to 56 s.", "UppASD, classical Heisenberg Monte Carlo temperature scan with the model's ground state (1 spin and 9 couplings per cell, supercells of some thousands of spins): 31 s on 16 vCPUs (AMD EPYC).", "Together these used 33 vCPU-minutes."]}}